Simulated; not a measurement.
{"formula": "HfSb", "space_group": "P2_13", "property": "Bader charges", "method": {"name": "r²SCAN, with Bader's analysis of the density", "program": "our DFT code", "known_error": "In our tests on over 100 crystals, our DFT code's and VASP's mean charges of an element differed by 0.01 e in the median, and by about 0.3 e at most, in perchlorates, where our DFT code's match a calculation with all the electrons."}, "notes": ["A Bader charge is not an oxidation state: in a salt it's usually smaller, and in an alloy it also counts how the atoms share the space.", "Our own script averages the atoms' charges, and gives any maximum of the density on a bond between two like atoms of a non-metal or metalloid to those atoms.", "Electrons between the atoms, as in an electride, count as an atom's unless the density has a maximum there.", "The values leave out spin–orbit coupling.", "The remaining notes are on the crystal's structure and ground state.", "A real form can lie above another if it is made at high pressure or temperature. DFT can also misrank two forms, as r²SCAN puts rutile above anatase, and hcp Co above bcc."], "values": {"mean_charges_e": {"Hf": 1.24, "Sb": -1.24}, "mean_basin_volumes_Å3": {"Hf": 16.5, "Sb": 27.7}}, "structure": {"cell": {"a": 5.611}, "sites": [["Hf", "4a", 0.106, 0.106, 0.106], ["Sb", "4a", 0.4068, 0.4068, 0.4068]], "relaxed_in": "r²SCAN", "starting_structure": "a calculated one from the Materials Project"}, "ground_state": {"method": "r²SCAN", "program": "our DFT code", "energy_above_hull_meV_per_atom": 12, "magnetic_order": "none"}, "notes_on_the_results": {"notes": ["The remaining notes are on the crystal's structure and ground state.", "The crystal lies 12 meV per atom above another structure of this formula, one from the Materials Project in space group Cmcm."]}, "run_times": {"this_property": ["Our DFT code, r²SCAN single point with Bader charges (8 atoms, 500 k-points): 33 s on 4 vCPUs (AMD EPYC)."]}}